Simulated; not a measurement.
{"formula": "Mg6In2Ga", "space_group": "P-62m", "property": "Bader charges", "method": {"name": "r²SCAN, with Bader's analysis of the density", "program": "our DFT code", "known_error": "In our tests on over 100 crystals, our DFT code's and VASP's mean charges of an element differed by 0.01 e in the median, and by about 0.3 e at most, in perchlorates, where our DFT code's match a calculation with all the electrons."}, "notes": ["A Bader charge is not an oxidation state: in a salt it's usually smaller, and in an alloy it also counts how the atoms share the space.", "Our own script averages the atoms' charges, and gives any maximum of the density on a bond between two like atoms of a non-metal or metalloid to those atoms.", "Electrons between the atoms, as in an electride, count as an atom's unless the density has a maximum there."], "structure": {"cell": {"a": 7.995, "c": 3.532}, "sites": [["Mg", "3f", 0.2674, 0, 0], ["Mg", "3g", 0.6292, 0, 0.5], ["In", "2c", "1/3", "2/3", 0], ["Ga", "1b", 0, 0, 0.5]], "relaxed_in": "r²SCAN", "starting_structure": "a calculated one from the Alexandria database"}, "values": {"mean_charges_e": {"Mg": 1.43, "In": -2.69, "Ga": -3.18}, "mean_basin_volumes_Å3": {"Mg": 8.3, "In": 49.9, "Ga": 45.9}}, "ground_state": {"method": "r²SCAN", "program": "our DFT code", "energy_above_hull_meV_per_atom": 0, "magnetic_order": "none"}, "run_times": {"this_property": ["Our DFT code, r²SCAN single point with Bader charges (9 atoms, 686 k-points): 32 s on 4 vCPUs (AMD EPYC)."]}}